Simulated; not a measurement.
{"formula": "Cu7Zn4Ga", "space_group": "P-1", "property": "relaxed structure and formation energy", "method": {"name": "r²SCAN", "program": "dft", "known_error": "On alloys and other crystals with few anions or none in our tests, it missed measured formation enthalpies by 0.05 eV per atom and volumes by 1.5% on average. Its competing phases and elements may have used any of our builds. Put on one zero, their energies agreed within 0.13 meV per atom in nine of ten, but about one magnetic run in fifty ended in another state."}, "notes": ["A learned potential took the relaxation's first steps, and DFT finished it. No distortion of lower symmetry was looked for, except any that an order of spins or orbitals brings, so the crystal may be unstable against one.", "The hull is built from a list of measured and predicted phases of these elements, in the same method. Most of those were relaxed by a learned potential and then loosely by DFT, which in a few left the potential's cell as it was.", "In our tests the cohesive energies of 22 transition metals missed by 0.4 eV per atom on average, and a compound carries its elements' errors in proportion.", "The states at the Fermi level are averaged over about 0.1 eV.", "A label such as Cu1 counts that element's sites, in the structure's order.", "The formation energy is relative to fcc Cu, hcp Zn and α-Ga.", "Our list of phases has no other structure of this formula, so none was compared."], "structure": {"cell": {"a": 4.525, "b": 5.154, "c": 6.526, "alpha": 91.04, "beta": 102.89, "gamma": 90.05}, "sites": [["Cu", "1a", 0, 0, 0], ["Cu", "2i", 0.2153, 0.5005, 0.6651], ["Cu", "2i", 0.2779, 0.7535, 0.3303], ["Cu", "2i", 0.5006, 0.7484, 0.0007], ["Zn", "2i", 0.2222, 1.0027, 0.674], ["Zn", "2i", 0.2912, 0.2562, 0.3382], ["Ga", "1c", 0, 0.5, 0]], "relaxed_in": "r²SCAN", "before_relaxation": {"source": "a calculated one from the Alexandria database", "space_group": "P-1", "cell": {"a": 4.615, "b": 5.202, "c": 6.633, "alpha": 90.56, "beta": 102.74, "gamma": 91.39}, "sites": [["Cu", "1a", 0, 0, 0], ["Cu", "2i", 0.2107, 0.4941, 0.6647], ["Cu", "2i", 0.2805, 0.761, 0.3298], ["Cu", "2i", 0.4996, 0.7482, 0.0008], ["Zn", "2i", 0.2181, 0.9961, 0.6745], ["Zn", "2i", 0.2964, 0.2627, 0.3389], ["Ga", "1c", 0, 0.5, 0]]}}, "values": {"formation_energy_eV_per_atom": -0.091, "energy_above_hull_meV_per_atom": 18, "cohesive_energy_eV_per_atom": 3.09, "band_gap_eV": 0.0, "states_at_fermi_level_per_eV_per_atom": 0.26, "unenhanced_sommerfeld_coefficient_mJ_per_K2_per_mol_of_atoms": 0.62, "density_g_per_cm3": 8.69, "volume_Å3_per_atom": 12.36, "magnetic_order": "none", "dimensions_of_bonding": 3, "is_polar": false, "nearest_neighbours_Å": {"Cu–Zn": 2.54, "Cu–Ga": 2.57}, "neighbours": {"Cu1": "4 Zn (2 at 2.55 and 2 at 2.64 Å), 2 Ga at 2.58 Å and 6 Cu (2 at 2.60 and 4 at 2.61 Å) [cuboctahedron]", "Cu2": "5 Zn at 2.55 to 2.61 Å, 6 Cu at 2.56 to 2.64 Å and 1 Ga at 2.58 Å [anticuboctahedron]", "Cu3": "6 Zn at 2.56 to 2.62 Å, 5 Cu at 2.57 to 2.64 Å and 1 Ga at 2.57 Å [anticuboctahedron]", "Cu4": "3 Zn (1 at 2.54, 1 at 2.59 and 1 at 2.60 Å), 7 Cu at 2.56 to 2.63 Å and 2 Ga at 2.60 Å [cuboctahedron]", "Zn1": "8 Cu at 2.54 to 2.62 Å and 4 Zn at 2.59 to 2.68 Å [anticuboctahedron]", "Zn2": "8 Cu at 2.55 to 2.64 Å, 3 Zn (1 at 2.59, 1 at 2.65 and 1 at 2.66 Å) and 1 Ga at 2.64 Å [anticuboctahedron]", "Ga": "10 Cu (2 at 2.57, 4 at 2.58 and 4 at 2.60 Å) and 2 Zn at 2.64 Å [cuboctahedron]"}, "lowest_mixture_of_other_formulas": [{"formula": "Cu5Zn8", "space_group": "I-43m", "share_of_atoms": 0.456, "formation_energy_eV_per_atom": -0.126, "structure_is_from": "the Materials Project"}, {"formula": "Cu6ZnGa", "space_group": "P-6m2", "share_of_atoms": 0.421, "formation_energy_eV_per_atom": -0.092, "structure_is_from": "OQMD"}, {"formula": "Cu3Ga", "space_group": "P6_3/mmc", "share_of_atoms": 0.123, "formation_energy_eV_per_atom": -0.105, "structure_is_from": "the Materials Project"}], "energy_above_that_mixture_meV_per_atom": 18}, "notes_on_the_results": {"notes": ["The relaxed crystal is itself among the listed phases, one from Alexandria.", "No lower state came from starting with parallel spins."]}, "run_times": {"relaxation_and_ground_state": ["The learned potential PET-MAD, first guess at the structure, which DFT may not use (12 atoms): 10 s on 4 vCPUs (Intel Xeon).", "r²SCAN single point (12 atoms, 60 k-points, spin-polarised): 19 s on 4 vCPUs (AMD EPYC).", "r²SCAN single point, 4 runs (12 atoms): from 9 s (240 k-points, light settings) to 23 s (616 k-points) on 16 vCPUs (AMD EPYC), summing to 60 s.", "r²SCAN relaxation, 2 runs (12 atoms, 4 steps): 16 s (240 k-points) and 22 s (616 k-points) on 16 vCPUs (AMD EPYC).", "r²SCAN single point with band energies (12 atoms, 320 k-points, bands at 738 k-points): 26 s on 16 vCPUs (AMD EPYC).", "Together these used 35 vCPU-minutes."]}}